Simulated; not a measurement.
{"formula": "BaInN", "space_group": "C2/m", "property": "relaxed structure and formation energy", "method": {"name": "r²SCAN+rVV10", "program": "dft"}, "notes": ["The hull is built from a list of measured and predicted phases of these elements, in the same method. Most of those were relaxed by a learned potential and then loosely by DFT, which in a few left the potential's cell as it was.", "The states at the Fermi level are averaged over about 0.1 eV.", "The formation energy is relative to bcc Ba, fcc In and N₂ molecules.", "Our list of phases has no other structure of this formula, so none was compared."], "caution": "Some of these results are doubtful; see the notes after them.", "values": {"formation_energy_eV_per_atom": -0.629, "energy_above_hull_meV_per_atom": 82, "cohesive_energy_eV_per_atom": 3.85, "band_gap_eV": 0.0, "states_at_fermi_level_per_eV_per_atom": 0.26, "unenhanced_sommerfeld_coefficient_mJ_per_K2_per_mol_of_atoms": 0.61, "density_g_per_cm3": 5.55, "volume_Å3_per_atom": 26.52, "magnetic_order": "antiferromagnetic", "kind_of_order_is_decided_in_this_method": true, "net_moment_μB_per_formula_unit": 0.0, "dimensions_of_bonding": 3, "is_polar": false, "nearest_neighbours_Å": {"N–N": 1.22, "Ba–N": 2.72, "In–In": 2.75}, "neighbours": {"Ba": "5 N (1 at 2.72, 2 at 2.98 and 2 at 3.17 Å), 6 In at 3.66 to 3.91 Å and 1 Ba at 3.84 Å", "In": "3 In at 2.75 Å and 6 Ba at 3.66 to 3.91 Å", "N": "1 N at 1.22 Å and 5 Ba (1 at 2.72, 2 at 2.98 and 2 at 3.17 Å)"}, "lowest_mixture_of_other_formulas": [{"formula": "BaIn2", "space_group": "Imma", "share_of_atoms": 0.5, "formation_energy_eV_per_atom": -0.664, "structure_is_from": "the Materials Project"}, {"formula": "BaN2", "space_group": "C2/c", "share_of_atoms": 0.5, "formation_energy_eV_per_atom": -0.758, "structure_is_from": "the Materials Project"}], "energy_above_that_mixture_meV_per_atom": 82}, "structure": {"cell": {"a": 8.348, "b": 4.661, "c": 8.528, "beta": 106.39}, "sites": [["Ba", "4i", 0.0906, 0, 0.3167], ["In", "4i", 0.3316, 0, 0.9843], ["N", "4i", 0.4243, 0, 0.4694]], "relaxed_in": "r²SCAN+rVV10", "before_relaxation": {"source": "a calculated one from the Alexandria database", "space_group": "C2/m", "cell": {"a": 8.519, "b": 4.726, "c": 8.68, "beta": 107.53}, "sites": [["Ba", "4i", 0.0935, 0, 0.3157], ["In", "4i", 0.3298, 0, 0.9771], ["N", "4i", 0.4251, 0, 0.4701]]}}, "notes_on_the_results": {"notes": ["DFT reaches this structure both by itself and after a learned potential has taken the relaxation's first steps. No distortion of lower symmetry was looked for, except any that an order of spins or orbitals brings, so the crystal may be unstable against one.", "Through its 5 N, Ba shares a face with 1 Ba, edges with 6 Ba, and corners with 4 Ba (Ba–N–Ba 108°). That count leaves out In.", "Only some starts reach its moments, and DFT often gives such a metal moments that the real one lacks, so this one's may not be real.", "Its electrons could fill whole bands, but these overlap the next by at least 0.80 eV."], "on_the_method": {"known_error": "On compounds with a large volume per atom in our tests, it missed measured formation enthalpies by 0.06 eV per atom and volumes by 1.7% on average. Its competing phases and elements may have used any of our builds. Put on one zero, their energies agreed within 0.13 meV per atom in nine of ten, but about one magnetic run in fifty ended in another state."}}, "run_times": {"relaxation_and_ground_state": ["The learned potential PET-MAD, first guess at the structure, which DFT may not use (6 atoms): 15 s on 4 vCPUs (AMD EPYC).", "r²SCAN+rVV10 single point, 6 runs (6 atoms): from 8 s (240 k-points, light settings) to 16 s (64 k-points, spin-polarised) on 4 vCPUs (AMD EPYC), summing to 64 s.", "r²SCAN+rVV10 single point, 9 runs: from 6 s (6 atoms, 240 k-points, spin-polarised, light settings) to 23 s (12 atoms, 288 k-points, spin-polarised) on 16 vCPUs (AMD EPYC), summing to 1.8 min.", "r²SCAN+rVV10 relaxation, 4 runs: from 7 s (6 atoms, 100 k-points, 5 steps) to 25 s (6 atoms, 256 k-points, spin-polarised, 8 steps) on 16 vCPUs (AMD EPYC), summing to 75 s.", "r²SCAN+rVV10 single point with band energies (12 atoms, 288 k-points, bands at 225 k-points, spin-polarised): 35 s on 16 vCPUs (AMD EPYC).", "Together these used 63 vCPU-minutes."]}}